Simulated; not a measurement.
{"material": "amorphous Sc₀.₆La₀.₄O₁.₅ on GaN", "family": "amorphous insulators on GaN and silicon carbide", "design": {"channel": "GaN", "host": "Sc", "guest": "La", "share": 0.4, "nitrogen": 0}, "what": "one periodic stack of amorphous Sc₀.₆La₀.₄O₁.₅ and GaN(0001), with two interfaces", "formula": "Ga120La17Sc25H18N120O72", "method": "Quenched from the melt with the learned potential PET-MAD, and partly relaxed in r²SCAN with the channel's inner planes held. The barriers use this stack's line-up, HSE06 edges for the channel, and dielectric-dependent PBE0 edges for the vibrating glass. The channel is two mirrored halves, whose backs are capped with hydrogen and face each other across a gap.", "check_against_measurements": {"summary": "Barriers for holes were compared with 18 photoemission values from three groups, mostly of simple oxides on GaN. A change of insulator within one group's values was 0.63 eV off, against 1.03 eV for predicting no change, but among the metal oxides alone it was hardly better than predicting no change. Barriers for electrons failed the same check (1.6 eV off, no better than no change), and oxynitrides, the interface's own dipole and the other properties are unchecked.", "properties": {"barrier for holes": {"bar": "missed, with an error in a change of 0.63 eV, where 0.5 was allowed and predicting no change gives 1.03", "least_change_taken_as_resolved": "0.65 eV"}}, "failed": {"barrier for electrons": "an error in a change of 1.63 eV, against a bar of 0.50 and 1.60 for predicting no change"}}, "known_limit": "Against 12 measured cases on GaN and SiC, ten of this method's conduction edges were within about 0.8 eV, as often high as low. MgO's was about 3 eV too low, and that of an oxide of Al and Ti 1.5 eV too high. So a change in the barrier for electrons between insulators was no better than predicting none.", "caveats": ["By our own rule, a cell is partly crystallised if its cations' strongest Bragg peak is over half a perfect crystal's. Glassy ones have 0.15 to 0.4 of it, and some lie between.", "The hybrid's gaps of these glasses can miss those of real films by about 2 eV either way. Silica's is 9.9 eV against a measured 8.9 (Afanas'ev and Stesmans, 2000), and MgO's barriers on GaN are 2.3 eV for holes and 0.1 for electrons, against a measured 1.2 and 2.8 (Supardan and colleagues, 2019)."], "quench_ps": 13.8, "partly_crystallised": false, "strongest_bragg_peak_of_the_cations": 0.288, "barriers_ev": {"electrons": 1.478, "holes": 0.992}, "r2scan_gap_at_one_k_point_ev": 2.347, "largest_force_left_ev_angstrom": 0.031, "structure_from_learned_potential": {"lattice_angstrom": [[9.567, 5.524, 0.0], [-9.567, 5.524, 0.0], [0.0, 0.0, 46.441]], "sites_fractional": [["Ga", 0.0021, 0.5046, 0.6029], ["Ga", 0.1672, 0.8371, 0.6035], ["Ga", 0.9978, 0.9999, 0.6059], ["Ga", 0.1652, 0.3333, 0.5955], ["Ga", 0.3351, 0.6722, 0.6036], ["Ga", 0.336, 0.1673, 0.6045], ["Ga", 0.5028, 0.5025, 0.604], ["Ga", 0.6677, 0.8363, 0.6058], ["Ga", 0.4991, 0.0023, 0.6054], ["Ga", 0.6647, 0.3337, 0.6052], ["Ga", 0.8328, 0.6678, 0.6042], ["Ga", 0.8312, 0.1714, 0.605], ["N", 0.169, 0.671, 0.5897], ["N", 0.3336, 0.0015, 0.59], ["N", 0.1666, 0.1658, 0.5909], ["N", 0.334, 0.5022, 0.5905], ["N", 0.5025, 0.8366, 0.5906], ["N", 0.4993, 0.3356, 0.5902], ["N", 0.6664, 0.6699, 0.5905], ["N", 0.8335, 0.0039, 0.5915], ["N", 0.6645, 0.1679, 0.5907], ["N", 0.8325, 0.5006, 0.5906], ["N", 0.9996, 0.8355, 0.5904], ["N", 0.9993, 0.3354, 0.5895], ["Ga", 0.1671, 0.6677, 0.5479], ["Ga", 0.3339, 0.9999, 0.5482], ["Ga", 0.1666, 0.1637, 0.5476], ["Ga", 0.3357, 0.5024, 0.5473], ["Ga", 0.5013, 0.8348, 0.5486], ["Ga", 0.5003, 0.3335, 0.5484], ["Ga", 0.6672, 0.6679, 0.5484], ["Ga", 0.8331, 0.0002, 0.5491], ["Ga", 0.6658, 0.1666, 0.5487], ["Ga", 0.8324, 0.4999, 0.5484], ["Ga", 0.9999, 0.8334, 0.5484], ["Ga", 0.9975, 0.3332, 0.547], ["N", 0.0, 0.5, 0.5344], ["N", 0.1667, 0.8333, 0.5344], ["N", 0.0, 0.0, 0.5344], ["N", 0.1667, 0.3333, 0.5344], ["N", 0.3333, 0.6667, 0.5344], ["N", 0.3333, 0.1667, 0.5344], ["N", 0.5, 0.5, 0.5344], ["N", 0.6667, 0.8333, 0.5344], ["N", 0.5, 0.0, 0.5344], ["N", 0.6667, 0.3333, 0.5344], ["N", 0.8333, 0.6667, 0.5344], ["N", 0.8333, 0.1667, 0.5344], ["Ga", 0.0, 0.5, 0.4923], ["Ga", 0.1667, 0.8333, 0.4923], ["Ga", 0.0, 0.0, 0.4923], ["Ga", 0.1667, 0.3333, 0.4923], ["Ga", 0.3333, 0.6667, 0.4923], ["Ga", 0.3333, 0.1667, 0.4923], ["Ga", 0.5, 0.5, 0.4923], ["Ga", 0.6667, 0.8333, 0.4923], ["Ga", 0.5, 0.0, 0.4923], ["Ga", 0.6667, 0.3333, 0.4923], ["Ga", 0.8333, 0.6667, 0.4923], ["Ga", 0.8333, 0.1667, 0.4923], ["N", 0.1667, 0.6667, 0.4785], ["N", 0.3333, 1.0, 0.4785], ["N", 0.1667, 0.1667, 0.4785], ["N", 0.3333, 0.5, 0.4785], ["N", 0.5, 0.8333, 0.4785], ["N", 0.5, 0.3333, 0.4785], ["N", 0.6667, 0.6667, 0.4785], ["N", 0.8333, 1.0, 0.4785], ["N", 0.6667, 0.1667, 0.4785], ["N", 0.8333, 0.5, 0.4785], ["N", 0.0, 0.8333, 0.4785], ["N", 1.0, 0.3333, 0.4785], ["Ga", 0.1667, 0.6667, 0.4364], ["Ga", 0.3333, 1.0, 0.4364], ["Ga", 0.1667, 0.1667, 0.4364], ["Ga", 0.3333, 0.5, 0.4364], ["Ga", 0.5, 0.8333, 0.4364], ["Ga", 0.5, 0.3333, 0.4364], ["Ga", 0.6667, 0.6667, 0.4364], ["Ga", 0.8333, 1.0, 0.4364], ["Ga", 0.6667, 0.1667, 0.4364], ["Ga", 0.8333, 0.5, 0.4364], ["Ga", 0.0, 0.8333, 0.4364], ["Ga", 1.0, 0.3333, 0.4364], ["N", 0.0, 0.5, 0.4226], ["N", 0.1667, 0.8333, 0.4226], ["N", 0.0, 0.0, 0.4226], ["N", 0.1667, 0.3333, 0.4226], ["N", 0.3333, 0.6667, 0.4226], ["N", 0.3333, 0.1667, 0.4226], ["N", 0.5, 0.5, 0.4226], ["N", 0.6667, 0.8333, 0.4226], ["N", 0.5, 0.0, 0.4226], ["N", 0.6667, 0.3333, 0.4226], ["N", 0.8333, 0.6667, 0.4226], ["N", 0.8333, 0.1667, 0.4226], ["Ga", 0.0, 0.5, 0.3805], ["Ga", 0.1667, 0.8333, 0.3805], ["Ga", 0.0, 0.0, 0.3805], ["Ga", 0.1667, 0.3333, 0.3805], ["Ga", 0.3333, 0.6667, 0.3805], ["Ga", 0.3333, 0.1667, 0.3805], ["Ga", 0.5, 0.5, 0.3805], ["Ga", 0.6667, 0.8333, 0.3805], ["Ga", 0.5, 0.0, 0.3805], ["Ga", 0.6667, 0.3333, 0.3805], ["Ga", 0.8333, 0.6667, 0.3805], ["Ga", 0.8333, 0.1667, 0.3805], ["N", 0.1667, 0.6667, 0.3667], ["N", 0.3333, 1.0, 0.3667], ["N", 0.1667, 0.1667, 0.3667], ["N", 0.3333, 0.5, 0.3667], ["N", 0.5, 0.8333, 0.3667], ["N", 0.5, 0.3333, 0.3667], ["N", 0.6667, 0.6667, 0.3667], ["N", 0.8333, 1.0, 0.3667], ["N", 0.6667, 0.1667, 0.3667], ["N", 0.8333, 0.5, 0.3667], ["N", 0.0, 0.8333, 0.3667], ["N", 1.0, 0.3333, 0.3667], ["H", 0.3333, 1.0, 0.3447], ["H", 0.1667, 0.1667, 0.3447], ["H", 0.3333, 0.5, 0.3447], ["H", 0.5, 0.8333, 0.3447], ["H", 0.6667, 0.6667, 0.3447], ["H", 0.6667, 0.1667, 0.3447], ["H", 0.8333, 0.5, 0.3447], ["H", 0.0, 0.8333, 0.3447], ["H", 1.0, 0.3333, 0.3447], ["Ga", 0.9956, 0.4941, 0.9984], ["Ga", 0.1653, 0.8336, 0.0003], ["Ga", 0.0001, 0.9981, 0.998], ["Ga", 0.1678, 0.3312, 0.9982], ["Ga", 0.3305, 0.6641, 0.0032], ["Ga", 0.3326, 0.1616, 0.9998], ["Ga", 0.4991, 0.4962, 0.0007], ["Ga", 0.6652, 0.8287, 0.0003], ["Ga", 0.4995, 0.9952, 0.0002], ["Ga", 0.6655, 0.3274, 0.0006], ["Ga", 0.8333, 0.6633, 0.0009], ["Ga", 0.8362, 0.1655, 0.0003], ["N", 0.1613, 0.6641, 0.014], ["N", 0.3342, 0.9973, 0.0139], ["N", 0.166, 0.1634, 0.0129], ["N", 0.3326, 0.4961, 0.0139], ["N", 0.5004, 0.8307, 0.0145], ["N", 0.4982, 0.3291, 0.0139], ["N", 0.665, 0.6631, 0.0141], ["N", 0.8337, 0.9964, 0.0133], ["N", 0.6676, 0.1628, 0.0139], ["N", 0.8314, 0.4953, 0.0138], ["N", 0.9984, 0.8323, 0.0136], ["N", 0.0025, 0.332, 0.0132], ["Ga", 0.165, 0.6662, 0.0559], ["Ga", 0.3335, 0.9997, 0.0559], ["Ga", 0.1663, 0.1662, 0.0552], ["Ga", 0.3329, 0.4986, 0.056], ["Ga", 0.5007, 0.8337, 0.0563], ["Ga", 0.4997, 0.3326, 0.0559], ["Ga", 0.6665, 0.6663, 0.056], ["Ga", 0.8339, 0.9996, 0.0555], ["Ga", 0.6671, 0.1662, 0.0559], ["Ga", 0.8336, 0.4994, 0.0558], ["Ga", 1.0, 0.8338, 0.0557], ["Ga", 0.0009, 0.3337, 0.0554], ["N", 0.0, 0.5, 0.0697], ["N", 0.1667, 0.8333, 0.0697], ["N", 0.0, 0.0, 0.0697], ["N", 0.1667, 0.3333, 0.0697], ["N", 0.3333, 0.6667, 0.0697], ["N", 0.3333, 0.1667, 0.0697], ["N", 0.5, 0.5, 0.0697], ["N", 0.6667, 0.8333, 0.0697], ["N", 0.5, 0.0, 0.0697], ["N", 0.6667, 0.3333, 0.0697], ["N", 0.8333, 0.6667, 0.0697], ["N", 0.8333, 0.1667, 0.0697], ["Ga", 0.0, 0.5, 0.1118], ["Ga", 0.1667, 0.8333, 0.1118], ["Ga", 0.0, 0.0, 0.1118], ["Ga", 0.1667, 0.3333, 0.1118], ["Ga", 0.3333, 0.6667, 0.1118], ["Ga", 0.3333, 0.1667, 0.1118], ["Ga", 0.5, 0.5, 0.1118], ["Ga", 0.6667, 0.8333, 0.1118], ["Ga", 0.5, 0.0, 0.1118], ["Ga", 0.6667, 0.3333, 0.1118], ["Ga", 0.8333, 0.6667, 0.1118], ["Ga", 0.8333, 0.1667, 0.1118], ["N", 0.1667, 0.6667, 0.1256], ["N", 0.3333, 1.0, 0.1256], ["N", 0.1667, 0.1667, 0.1256], ["N", 0.3333, 0.5, 0.1256], ["N", 0.5, 0.8333, 0.1256], ["N", 0.5, 0.3333, 0.1256], ["N", 0.6667, 0.6667, 0.1256], ["N", 0.8333, 1.0, 0.1256], ["N", 0.6667, 0.1667, 0.1256], ["N", 0.8333, 0.5, 0.1256], ["N", 0.0, 0.8333, 0.1256], ["N", 1.0, 0.3333, 0.1256], ["Ga", 0.1667, 0.6667, 0.1678], ["Ga", 0.3333, 1.0, 0.1678], ["Ga", 0.1667, 0.1667, 0.1678], ["Ga", 0.3333, 0.5, 0.1678], ["Ga", 0.5, 0.8333, 0.1678], ["Ga", 0.5, 0.3333, 0.1678], ["Ga", 0.6667, 0.6667, 0.1678], ["Ga", 0.8333, 1.0, 0.1678], ["Ga", 0.6667, 0.1667, 0.1678], ["Ga", 0.8333, 0.5, 0.1678], ["Ga", 0.0, 0.8333, 0.1678], ["Ga", 1.0, 0.3333, 0.1678], ["N", 0.0, 0.5, 0.1816], ["N", 0.1667, 0.8333, 0.1816], ["N", 0.0, 0.0, 0.1816], ["N", 0.1667, 0.3333, 0.1816], ["N", 0.3333, 0.6667, 0.1816], ["N", 0.3333, 0.1667, 0.1816], ["N", 0.5, 0.5, 0.1816], ["N", 0.6667, 0.8333, 0.1816], ["N", 0.5, 0.0, 0.1816], ["N", 0.6667, 0.3333, 0.1816], ["N", 0.8333, 0.6667, 0.1816], ["N", 0.8333, 0.1667, 0.1816], ["Ga", 0.0, 0.5, 0.2237], ["Ga", 0.1667, 0.8333, 0.2237], ["Ga", 0.0, 0.0, 0.2237], ["Ga", 0.1667, 0.3333, 0.2237], ["Ga", 0.3333, 0.6667, 0.2237], ["Ga", 0.3333, 0.1667, 0.2237], ["Ga", 0.5, 0.5, 0.2237], ["Ga", 0.6667, 0.8333, 0.2237], ["Ga", 0.5, 0.0, 0.2237], ["Ga", 0.6667, 0.3333, 0.2237], ["Ga", 0.8333, 0.6667, 0.2237], ["Ga", 0.8333, 0.1667, 0.2237], ["N", 0.1667, 0.6667, 0.2375], ["N", 0.3333, 1.0, 0.2375], ["N", 0.1667, 0.1667, 0.2375], ["N", 0.3333, 0.5, 0.2375], ["N", 0.5, 0.8333, 0.2375], ["N", 0.5, 0.3333, 0.2375], ["N", 0.6667, 0.6667, 0.2375], ["N", 0.8333, 1.0, 0.2375], ["N", 0.6667, 0.1667, 0.2375], ["N", 0.8333, 0.5, 0.2375], ["N", 0.0, 0.8333, 0.2375], ["N", 1.0, 0.3333, 0.2375], ["H", 0.3333, 1.0, 0.2594], ["H", 0.1667, 0.1667, 0.2594], ["H", 0.3333, 0.5, 0.2594], ["H", 0.5, 0.8333, 0.2594], ["H", 0.6667, 0.6667, 0.2594], ["H", 0.6667, 0.1667, 0.2594], ["H", 0.8333, 0.5, 0.2594], ["H", 0.0, 0.8333, 0.2594], ["H", 1.0, 0.3333, 0.2594], ["Sc", 0.1565, 0.9764, 0.931], ["Sc", 0.8947, 0.6668, 0.7987], ["O", 0.932, 0.5228, 0.8222], ["O", 0.8294, 0.6804, 0.6438], ["Sc", 0.8409, 0.8193, 0.9353], ["O", 0.6564, 0.3377, 0.6445], ["O", 0.6748, 0.4323, 0.7986], ["O", 0.6541, 0.49, 0.6926], ["Sc", 0.686, 0.0099, 0.941], ["Sc", 0.4924, 0.3274, 0.6685], ["Sc", 0.3547, 0.1606, 0.8745], ["O", 0.9375, 0.2552, 0.8769], ["Sc", 0.674, 0.6624, 0.6692], ["La", 0.4252, 0.8916, 0.883], ["La", 0.5127, 0.0425, 0.7365], ["O", 0.9274, 0.5628, 0.7649], ["O", 0.4523, 0.1641, 0.7002], ["O", 0.7997, 0.9611, 0.9117], ["Sc", 0.1646, 0.6715, 0.6663], ["O", 0.0963, 0.814, 0.8016], ["O", 0.7044, 0.2639, 0.7532], ["O", 0.507, 0.3225, 0.9121], ["O", 0.2198, 0.039, 0.759], ["O", 0.1942, 0.1606, 0.9075], ["La", 0.4327, 0.2528, 0.803], ["O", 0.6984, 0.0154, 0.7624], ["O", 0.3377, 0.0217, 0.907], ["O", 0.6297, 0.1074, 0.9092], ["O", 0.1922, 0.5351, 0.6918], ["O", 0.3348, 0.1497, 0.9594], ["Sc", 0.67, 0.4879, 0.9407], ["O", 0.1633, 0.4907, 0.8387], ["La", 0.0855, 0.7996, 0.735], ["O", 0.4807, 0.985, 0.645], ["O", 0.5236, 0.6627, 0.8651], ["O", 0.8848, 0.2486, 0.7056], ["O", 0.6641, 0.8364, 0.6463], ["O", 0.2335, 0.091, 0.8338], ["O", 0.0016, 0.9899, 0.9576], ["La", 0.7365, 0.8478, 0.7374], ["O", 0.3503, 0.1622, 0.6437], ["Sc", 0.4174, 0.5202, 0.773], ["La", 0.0096, 0.1998, 0.9232], ["La", 0.6113, 0.9763, 0.81], ["O", 0.9773, 0.3267, 0.782], ["O", 0.4407, 0.0226, 0.7931], ["O", 0.8423, 0.2019, 0.6439], ["Sc", 0.7361, 0.2007, 0.8718], ["O", 0.6739, 0.6344, 0.9109], ["O", 0.7959, 0.4087, 0.8762], ["Sc", 0.1581, 0.6653, 0.9453], ["Sc", 0.2801, 0.9359, 0.8227], ["O", 0.1535, 0.9689, 0.6962], ["O", 0.893, 0.8011, 0.7669], ["La", 0.6632, 0.4636, 0.7414], ["O", 0.1653, 0.84, 0.644], ["O", 0.2659, 0.7653, 0.7497], ["O", 0.4288, 0.3445, 0.7571], ["La", 0.4583, 0.6547, 0.9309], ["Sc", 0.8778, 0.1996, 0.7465], ["La", 0.0575, 0.577, 0.8682], ["Sc", 0.8161, 0.3641, 0.79], ["O", 0.9789, 0.0887, 0.7437], ["O", 0.3571, 0.4541, 0.905], ["O", 0.3349, 0.8323, 0.6925], ["O", 0.8799, 0.0065, 0.8239], ["O", 0.3244, 0.34, 0.686], ["O", 0.9966, 0.9976, 0.6454], ["Sc", 0.3346, 0.3102, 0.9362], ["Sc", 0.5043, 0.1517, 0.9362], ["O", 0.9893, 0.8441, 0.9081], ["O", 0.659, 0.8248, 0.9597], ["O", 0.5007, 0.5059, 0.6443], ["O", 0.8152, 0.6555, 0.9613], ["O", 0.6491, 0.3184, 0.9607], ["O", 0.6017, 0.6305, 0.7546], ["Sc", 0.5065, 0.8475, 0.6692], ["O", 0.3367, 0.6688, 0.6435], ["O", 0.0091, 0.668, 0.6914], ["O", 0.3202, 0.6641, 0.9637], ["O", 0.2629, 0.516, 0.7522], ["La", 0.234, 0.1867, 0.723], ["O", 0.3468, 0.4101, 0.8106], ["Sc", 0.9951, 0.8346, 0.6676], ["O", 0.6455, 0.9709, 0.8592], ["La", 0.0429, 0.0049, 0.7892], ["O", 0.9993, 0.4977, 0.9589], ["O", 0.1639, 0.8367, 0.9602], ["O", 0.4836, 0.6654, 0.6938], ["La", 0.7764, 0.8504, 0.865], ["O", 0.6337, 0.96, 0.703], ["La", 0.8598, 0.0608, 0.6754], ["Sc", 0.5265, 0.4925, 0.884], ["O", 0.1831, 0.3236, 0.9584], ["O", 0.4989, 0.4882, 0.9598], ["La", 0.1595, 0.5987, 0.787], ["O", 0.4206, 0.6854, 0.8008], ["O", 0.8455, 0.1581, 0.9603], ["O", 0.8299, 0.8187, 0.694], ["O", 0.2344, 0.6724, 0.9056], ["La", 0.8458, 0.3967, 0.6745], ["Sc", 0.728, 0.4647, 0.8424], ["Sc", 0.3195, 0.6604, 0.721], ["O", 0.0194, 0.5137, 0.642], ["La", 0.0007, 0.2506, 0.83], ["O", 0.515, 0.9996, 0.9603], ["Sc", 0.3389, 0.5099, 0.6696], ["Sc", 0.3305, 0.0058, 0.6697], ["O", 0.7619, 0.2221, 0.8252], ["Sc", 0.3705, 0.5701, 0.8352], ["O", 0.5104, 0.3561, 0.8529], ["O", 0.4466, 0.0683, 0.8534], ["O", 0.7987, 0.6685, 0.8388], ["O", 0.2587, 0.7766, 0.8466]]}, "structure_after_r2scan": {"lattice_angstrom": [[9.567, 5.524, 0.0], [-9.567, 5.524, 0.0], [0.0, 0.0, 46.441]], "sites_fractional": [["Ga", 0.003, 0.5051, 0.6034], ["Ga", 0.1681, 0.8376, 0.6041], ["Ga", 0.9987, 0.0002, 0.606], ["Ga", 0.1657, 0.3335, 0.5961], ["Ga", 0.3355, 0.6723, 0.6042], ["Ga", 0.3373, 0.1678, 0.6049], ["Ga", 0.5039, 0.503, 0.6046], ["Ga", 0.6682, 0.8367, 0.606], ["Ga", 0.4997, 0.0023, 0.6057], ["Ga", 0.6657, 0.3341, 0.6052], ["Ga", 0.8336, 0.6686, 0.6048], ["Ga", 0.8319, 0.1718, 0.6049], ["N", 0.1697, 0.6717, 0.59], ["N", 0.3344, 0.0018, 0.5902], ["N", 0.1677, 0.1663, 0.591], ["N", 0.3348, 0.5026, 0.5908], ["N", 0.5028, 0.8366, 0.5908], ["N", 0.5003, 0.3364, 0.5904], ["N", 0.6673, 0.6704, 0.5908], ["N", 0.8342, 0.0042, 0.5915], ["N", 0.6649, 0.1679, 0.5906], ["N", 0.8337, 0.5017, 0.5907], ["N", 0.0006, 0.8358, 0.5906], ["N", 0.0001, 0.3364, 0.5895], ["Ga", 0.1673, 0.6679, 0.5483], ["Ga", 0.3339, 0.9998, 0.5486], ["Ga", 0.1668, 0.1638, 0.548], ["Ga", 0.3359, 0.5026, 0.5477], ["Ga", 0.5014, 0.8349, 0.5489], ["Ga", 0.5004, 0.3337, 0.5487], ["Ga", 0.6674, 0.668, 0.5488], ["Ga", 0.8331, 0.0002, 0.5492], ["Ga", 0.6656, 0.1665, 0.5488], ["Ga", 0.8326, 0.5002, 0.5488], ["Ga", 1.0, 0.8333, 0.5488], ["Ga", 0.9976, 0.3334, 0.5473], ["N", 0.0, 0.5, 0.5344], ["N", 0.1667, 0.8333, 0.5344], ["N", 0.0, 0.0, 0.5344], ["N", 0.1667, 0.3333, 0.5344], ["N", 0.3333, 0.6667, 0.5344], ["N", 0.3333, 0.1667, 0.5344], ["N", 0.5, 0.5, 0.5344], ["N", 0.6667, 0.8333, 0.5344], ["N", 0.5, 0.0, 0.5344], ["N", 0.6667, 0.3333, 0.5344], ["N", 0.8333, 0.6667, 0.5344], ["N", 0.8333, 0.1667, 0.5344], ["Ga", 0.0, 0.5, 0.4923], ["Ga", 0.1667, 0.8333, 0.4923], ["Ga", 0.0, 0.0, 0.4923], ["Ga", 0.1667, 0.3333, 0.4923], ["Ga", 0.3333, 0.6667, 0.4923], ["Ga", 0.3333, 0.1667, 0.4923], ["Ga", 0.5, 0.5, 0.4923], ["Ga", 0.6667, 0.8333, 0.4923], ["Ga", 0.5, 0.0, 0.4923], ["Ga", 0.6667, 0.3333, 0.4923], ["Ga", 0.8333, 0.6667, 0.4923], ["Ga", 0.8333, 0.1667, 0.4923], ["N", 0.1667, 0.6667, 0.4785], ["N", 0.3333, 1.0, 0.4785], ["N", 0.1667, 0.1667, 0.4785], ["N", 0.3333, 0.5, 0.4785], ["N", 0.5, 0.8333, 0.4785], ["N", 0.5, 0.3333, 0.4785], ["N", 0.6667, 0.6667, 0.4785], ["N", 0.8333, 1.0, 0.4785], ["N", 0.6667, 0.1667, 0.4785], ["N", 0.8333, 0.5, 0.4785], ["N", 0.0, 0.8333, 0.4785], ["N", 1.0, 0.3333, 0.4785], ["Ga", 0.1667, 0.6667, 0.4364], ["Ga", 0.3333, 1.0, 0.4364], ["Ga", 0.1667, 0.1667, 0.4364], ["Ga", 0.3333, 0.5, 0.4364], ["Ga", 0.5, 0.8333, 0.4364], ["Ga", 0.5, 0.3333, 0.4364], ["Ga", 0.6667, 0.6667, 0.4364], ["Ga", 0.8333, 1.0, 0.4364], ["Ga", 0.6667, 0.1667, 0.4364], ["Ga", 0.8333, 0.5, 0.4364], ["Ga", 0.0, 0.8333, 0.4364], ["Ga", 1.0, 0.3333, 0.4364], ["N", 0.0, 0.5, 0.4226], ["N", 0.1667, 0.8333, 0.4226], ["N", 0.0, 0.0, 0.4226], ["N", 0.1667, 0.3333, 0.4226], ["N", 0.3333, 0.6667, 0.4226], ["N", 0.3333, 0.1667, 0.4226], ["N", 0.5, 0.5, 0.4226], ["N", 0.6667, 0.8333, 0.4226], ["N", 0.5, 0.0, 0.4226], ["N", 0.6667, 0.3333, 0.4226], ["N", 0.8333, 0.6667, 0.4226], ["N", 0.8333, 0.1667, 0.4226], ["Ga", 0.0, 0.5, 0.3805], ["Ga", 0.1667, 0.8333, 0.3805], ["Ga", 0.0, 0.0, 0.3805], ["Ga", 0.1667, 0.3333, 0.3805], ["Ga", 0.3333, 0.6667, 0.3805], ["Ga", 0.3333, 0.1667, 0.3805], ["Ga", 0.5, 0.5, 0.3805], ["Ga", 0.6667, 0.8333, 0.3805], ["Ga", 0.5, 0.0, 0.3805], ["Ga", 0.6667, 0.3333, 0.3805], ["Ga", 0.8333, 0.6667, 0.3805], ["Ga", 0.8333, 0.1667, 0.3805], ["N", 0.1667, 0.6667, 0.3667], ["N", 0.3333, 1.0, 0.3667], ["N", 0.1667, 0.1667, 0.3667], ["N", 0.3333, 0.5, 0.3667], ["N", 0.5, 0.8333, 0.3667], ["N", 0.5, 0.3333, 0.3667], ["N", 0.6667, 0.6667, 0.3667], ["N", 0.8333, 1.0, 0.3667], ["N", 0.6667, 0.1667, 0.3667], ["N", 0.8333, 0.5, 0.3667], ["N", 0.0, 0.8333, 0.3667], ["N", 1.0, 0.3333, 0.3667], ["H", 0.3333, 1.0, 0.3447], ["H", 0.1667, 0.1667, 0.3447], ["H", 0.3333, 0.5, 0.3447], ["H", 0.5, 0.8333, 0.3447], ["H", 0.6667, 0.6667, 0.3447], ["H", 0.6667, 0.1667, 0.3447], ["H", 0.8333, 0.5, 0.3447], ["H", 0.0, 0.8333, 0.3447], ["H", 1.0, 0.3333, 0.3447], ["Ga", 0.9973, 0.4955, 0.998], ["Ga", 0.1658, 0.8344, 0.9999], ["Ga", 0.001, 0.9988, 0.9982], ["Ga", 0.1685, 0.3316, 0.9984], ["Ga", 0.3316, 0.6653, 0.0024], ["Ga", 0.3331, 0.1623, 0.9994], ["Ga", 0.5001, 0.4972, 0.0004], ["Ga", 0.666, 0.8297, 0.0005], ["Ga", 0.5001, 0.9967, 0.0003], ["Ga", 0.6661, 0.3285, 0.0001], ["Ga", 0.8336, 0.6636, 0.0005], ["Ga", 0.8372, 0.167, 0.0004], ["N", 0.1631, 0.6655, 0.0137], ["N", 0.3344, 0.998, 0.0138], ["N", 0.167, 0.164, 0.013], ["N", 0.3336, 0.4975, 0.0136], ["N", 0.5009, 0.8317, 0.0144], ["N", 0.4988, 0.33, 0.0137], ["N", 0.6658, 0.6638, 0.014], ["N", 0.8344, 0.9974, 0.0134], ["N", 0.6685, 0.1641, 0.0139], ["N", 0.8325, 0.4961, 0.0135], ["N", 0.9989, 0.8326, 0.0135], ["N", 0.0037, 0.3334, 0.0132], ["Ga", 0.1652, 0.6664, 0.0556], ["Ga", 0.3335, 0.9998, 0.0558], ["Ga", 0.1665, 0.1662, 0.0552], ["Ga", 0.3331, 0.4989, 0.0558], ["Ga", 0.5006, 0.8337, 0.0562], ["Ga", 0.4997, 0.3327, 0.0557], ["Ga", 0.6665, 0.6663, 0.0559], ["Ga", 0.834, 0.9997, 0.0555], ["Ga", 0.6671, 0.1665, 0.0558], ["Ga", 0.8336, 0.4994, 0.0555], ["Ga", 0.9999, 0.8337, 0.0555], ["Ga", 0.001, 0.334, 0.0553], ["N", 0.0, 0.5, 0.0697], ["N", 0.1667, 0.8333, 0.0697], ["N", 0.0, 0.0, 0.0697], ["N", 0.1667, 0.3333, 0.0697], ["N", 0.3333, 0.6667, 0.0697], ["N", 0.3333, 0.1667, 0.0697], ["N", 0.5, 0.5, 0.0697], ["N", 0.6667, 0.8333, 0.0697], ["N", 0.5, 0.0, 0.0697], ["N", 0.6667, 0.3333, 0.0697], ["N", 0.8333, 0.6667, 0.0697], ["N", 0.8333, 0.1667, 0.0697], ["Ga", 0.0, 0.5, 0.1118], ["Ga", 0.1667, 0.8333, 0.1118], ["Ga", 0.0, 0.0, 0.1118], ["Ga", 0.1667, 0.3333, 0.1118], ["Ga", 0.3333, 0.6667, 0.1118], ["Ga", 0.3333, 0.1667, 0.1118], ["Ga", 0.5, 0.5, 0.1118], ["Ga", 0.6667, 0.8333, 0.1118], ["Ga", 0.5, 0.0, 0.1118], ["Ga", 0.6667, 0.3333, 0.1118], ["Ga", 0.8333, 0.6667, 0.1118], ["Ga", 0.8333, 0.1667, 0.1118], ["N", 0.1667, 0.6667, 0.1256], ["N", 0.3333, 1.0, 0.1256], ["N", 0.1667, 0.1667, 0.1256], ["N", 0.3333, 0.5, 0.1256], ["N", 0.5, 0.8333, 0.1256], ["N", 0.5, 0.3333, 0.1256], ["N", 0.6667, 0.6667, 0.1256], ["N", 0.8333, 1.0, 0.1256], ["N", 0.6667, 0.1667, 0.1256], ["N", 0.8333, 0.5, 0.1256], ["N", 0.0, 0.8333, 0.1256], ["N", 1.0, 0.3333, 0.1256], ["Ga", 0.1667, 0.6667, 0.1678], ["Ga", 0.3333, 1.0, 0.1678], ["Ga", 0.1667, 0.1667, 0.1678], ["Ga", 0.3333, 0.5, 0.1678], ["Ga", 0.5, 0.8333, 0.1678], ["Ga", 0.5, 0.3333, 0.1678], ["Ga", 0.6667, 0.6667, 0.1678], ["Ga", 0.8333, 1.0, 0.1678], ["Ga", 0.6667, 0.1667, 0.1678], ["Ga", 0.8333, 0.5, 0.1678], ["Ga", 0.0, 0.8333, 0.1678], ["Ga", 1.0, 0.3333, 0.1678], ["N", 0.0, 0.5, 0.1816], ["N", 0.1667, 0.8333, 0.1816], ["N", 0.0, 0.0, 0.1816], ["N", 0.1667, 0.3333, 0.1816], ["N", 0.3333, 0.6667, 0.1816], ["N", 0.3333, 0.1667, 0.1816], ["N", 0.5, 0.5, 0.1816], ["N", 0.6667, 0.8333, 0.1816], ["N", 0.5, 0.0, 0.1816], ["N", 0.6667, 0.3333, 0.1816], ["N", 0.8333, 0.6667, 0.1816], ["N", 0.8333, 0.1667, 0.1816], ["Ga", 0.0, 0.5, 0.2237], ["Ga", 0.1667, 0.8333, 0.2237], ["Ga", 0.0, 0.0, 0.2237], ["Ga", 0.1667, 0.3333, 0.2237], ["Ga", 0.3333, 0.6667, 0.2237], ["Ga", 0.3333, 0.1667, 0.2237], ["Ga", 0.5, 0.5, 0.2237], ["Ga", 0.6667, 0.8333, 0.2237], ["Ga", 0.5, 0.0, 0.2237], ["Ga", 0.6667, 0.3333, 0.2237], ["Ga", 0.8333, 0.6667, 0.2237], ["Ga", 0.8333, 0.1667, 0.2237], ["N", 0.1667, 0.6667, 0.2375], ["N", 0.3333, 1.0, 0.2375], ["N", 0.1667, 0.1667, 0.2375], ["N", 0.3333, 0.5, 0.2375], ["N", 0.5, 0.8333, 0.2375], ["N", 0.5, 0.3333, 0.2375], ["N", 0.6667, 0.6667, 0.2375], ["N", 0.8333, 1.0, 0.2375], ["N", 0.6667, 0.1667, 0.2375], ["N", 0.8333, 0.5, 0.2375], ["N", 0.0, 0.8333, 0.2375], ["N", 1.0, 0.3333, 0.2375], ["H", 0.3333, 1.0, 0.2594], ["H", 0.1667, 0.1667, 0.2594], ["H", 0.3333, 0.5, 0.2594], ["H", 0.5, 0.8333, 0.2594], ["H", 0.6667, 0.6667, 0.2594], ["H", 0.6667, 0.1667, 0.2594], ["H", 0.8333, 0.5, 0.2594], ["H", 0.0, 0.8333, 0.2594], ["H", 1.0, 0.3333, 0.2594], ["Sc", 0.1582, 0.9784, 0.9302], ["Sc", 0.9024, 0.6703, 0.8005], ["O", 0.9357, 0.5245, 0.8245], ["O", 0.8309, 0.6837, 0.6441], ["Sc", 0.8411, 0.8223, 0.936], ["O", 0.6588, 0.3381, 0.6443], ["O", 0.6867, 0.4404, 0.7994], ["O", 0.6613, 0.4906, 0.692], ["Sc", 0.6877, 0.014, 0.9414], ["Sc", 0.4956, 0.3289, 0.6689], ["Sc", 0.3591, 0.1615, 0.8738], ["O", 0.9563, 0.2768, 0.8773], ["Sc", 0.6759, 0.6642, 0.6703], ["La", 0.4359, 0.8949, 0.8818], ["La", 0.5221, 0.0496, 0.738], ["O", 0.9416, 0.568, 0.7671], ["O", 0.4589, 0.1683, 0.7003], ["O", 0.8013, 0.9661, 0.9126], ["Sc", 0.1663, 0.6723, 0.6673], ["O", 0.1082, 0.812, 0.805], ["O", 0.72, 0.2744, 0.7531], ["O", 0.5086, 0.3258, 0.912], ["O", 0.2332, 0.0418, 0.7599], ["O", 0.1979, 0.1627, 0.9076], ["La", 0.4414, 0.2698, 0.8036], ["O", 0.7144, 0.028, 0.7628], ["O", 0.3393, 0.0215, 0.9065], ["O", 0.6316, 0.1077, 0.9092], ["O", 0.1981, 0.5397, 0.6933], ["O", 0.3356, 0.1503, 0.9591], ["Sc", 0.6711, 0.4883, 0.9396], ["O", 0.1747, 0.4998, 0.8367], ["La", 0.0962, 0.805, 0.7353], ["O", 0.4826, 0.9853, 0.645], ["O", 0.524, 0.6737, 0.8673], ["O", 0.89, 0.2485, 0.7054], ["O", 0.6647, 0.838, 0.6463], ["O", 0.2461, 0.0975, 0.8325], ["O", 0.0032, 0.9904, 0.9578], ["La", 0.7544, 0.8595, 0.7394], ["O", 0.3527, 0.1635, 0.6439], ["Sc", 0.4455, 0.5417, 0.7738], ["La", 0.0127, 0.198, 0.9238], ["La", 0.619, 0.9719, 0.8105], ["O", 0.9878, 0.3352, 0.7828], ["O", 0.4638, 0.0427, 0.7918], ["O", 0.8444, 0.2028, 0.6436], ["Sc", 0.7453, 0.1986, 0.8719], ["O", 0.6743, 0.635, 0.9102], ["O", 0.7996, 0.4082, 0.8778], ["Sc", 0.1626, 0.6702, 0.9443], ["Sc", 0.3065, 0.9439, 0.8199], ["O", 0.1579, 0.9728, 0.6966], ["O", 0.9088, 0.8059, 0.7684], ["La", 0.6758, 0.4675, 0.7408], ["O", 0.1673, 0.8409, 0.6444], ["O", 0.2781, 0.7753, 0.7507], ["O", 0.441, 0.3544, 0.7576], ["La", 0.4647, 0.6588, 0.9301], ["Sc", 0.8904, 0.2084, 0.7469], ["La", 0.0453, 0.5381, 0.8708], ["Sc", 0.8211, 0.3646, 0.7912], ["O", 0.9947, 0.0993, 0.7455], ["O", 0.3569, 0.4558, 0.9052], ["O", 0.3357, 0.8343, 0.6928], ["O", 0.8997, 0.0125, 0.8262], ["O", 0.3283, 0.3419, 0.6864], ["O", 0.998, 0.9991, 0.6453], ["Sc", 0.3377, 0.3134, 0.9362], ["Sc", 0.5052, 0.1531, 0.9356], ["O", 0.9857, 0.8547, 0.9071], ["O", 0.6623, 0.828, 0.96], ["O", 0.5025, 0.5075, 0.6446], ["O", 0.8147, 0.6561, 0.961], ["O", 0.6498, 0.3202, 0.9604], ["O", 0.6226, 0.6364, 0.7514], ["Sc", 0.508, 0.8481, 0.6697], ["O", 0.3365, 0.668, 0.6438], ["O", 0.0106, 0.6697, 0.6918], ["O", 0.3239, 0.6683, 0.9629], ["O", 0.2847, 0.5334, 0.7543], ["La", 0.2425, 0.1924, 0.7246], ["O", 0.3712, 0.4411, 0.812], ["Sc", 0.9979, 0.8372, 0.6683], ["O", 0.6632, 0.983, 0.8602], ["La", 0.059, 0.0068, 0.7916], ["O", 0.0057, 0.5029, 0.9587], ["O", 0.1647, 0.8385, 0.9598], ["O", 0.487, 0.6668, 0.6935], ["La", 0.7894, 0.8526, 0.8662], ["O", 0.6333, 0.9574, 0.7038], ["La", 0.8581, 0.0597, 0.6753], ["Sc", 0.5233, 0.496, 0.8828], ["O", 0.184, 0.3222, 0.9588], ["O", 0.5013, 0.4902, 0.9595], ["La", 0.1598, 0.6001, 0.7874], ["O", 0.4959, 0.7198, 0.7987], ["O", 0.8477, 0.1608, 0.9606], ["O", 0.8336, 0.8233, 0.6942], ["O", 0.2327, 0.679, 0.9038], ["La", 0.8463, 0.3967, 0.6748], ["Sc", 0.7349, 0.4676, 0.8434], ["Sc", 0.3304, 0.6677, 0.7218], ["O", 0.0216, 0.515, 0.6424], ["La", 0.0157, 0.2568, 0.8292], ["O", 0.5164, 0.0036, 0.9605], ["Sc", 0.3405, 0.5112, 0.6703], ["Sc", 0.3338, 0.0083, 0.6704], ["O", 0.7757, 0.23, 0.8266], ["Sc", 0.3918, 0.6157, 0.8336], ["O", 0.5173, 0.356, 0.8537], ["O", 0.45, 0.068, 0.8533], ["O", 0.7983, 0.6689, 0.8399], ["O", 0.3457, 0.794, 0.8354]]}, "definitions": "The barrier for holes is the channel's valence edge less the insulator's, and that for electrons is the insulator's conduction edge less the channel's. By our own rule, the glass's valence edge passes over one filled level for every 20 anions, which in oxides usually puts it 0.2 to 0.7 eV under the highest, and with nitrogen can put it further. Its conduction edge passes over up to as many empty levels that are spread over fewer than ten atoms.", "run_times": ["r²SCAN and HSE06 on the channel's crystal (4 atoms): 11 s on 16 vCPUs (Intel Xeon).", "melt, quench and vibrations of the glass with PET-MAD, 6 runs (100 atoms): 1,692 to 2,012 s each on 4 vCPUs (AMD EPYC).", "r²SCAN relaxation of the glass in the DFT code, 6 runs (100 atoms): 200 to 399 s each on 16 vCPUs (AMD EPYC, Intel Xeon).", "levels of the glass in the DFT code, once with HSE06 and twice with dielectric-dependent PBE0, 6 runs (100 atoms): 235 to 506 s each on 16 vCPUs (AMD EPYC, Intel Xeon).", "melt and quench of the insulator on the channel with PET-MAD, 10 runs (282 atoms): 1,252 to 2,584 s each on 16 vCPUs (AMD EPYC).", "r²SCAN relaxation of the stack in the DFT code, 10 runs (372 atoms): 445 to 986 s each on 16 vCPUs (Intel Xeon)."]}